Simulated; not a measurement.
{"formula": "TlTmS2", "space_group": "R-3m", "property": "Bader charges", "method": {"name": "r²SCAN+rVV10, with Bader's analysis of the density", "program": "our DFT code", "known_error": "In our tests on ten compounds of lanthanides with 4f in the core, our DFT code's charge on the lanthanide was 0.03 to 0.08 e higher than VASP's, and no other element's differed by more."}, "notes": ["A Bader charge is not an oxidation state: in a salt it's usually smaller, and in an alloy it also counts how the atoms share the space.", "Our own script averages the atoms' charges, and gives any maximum of the density on a bond between two like atoms of a non-metal or metalloid to those atoms.", "The values leave out spin–orbit coupling.", "The remaining notes are on the crystal's structure and ground state.", "Tm is calculated as trivalent, with its 4f electrons held in the core, so their moment and levels are left out. Its PAW file is pslibrary's, regenerated with an added f projector that was set by agreement with VASP.", "The gap in r²SCAN+rVV10 is typically 20 to 30% too narrow, by our tests.", "With spin–orbit coupling a gap in r²SCAN+rVV10 is usually too narrow, so it needn't be nearer the real one than the gap without.", "The ground state's values with spin–orbit coupling are our DFT code's without it, plus the changes that VASP finds in r²SCAN, since our DFT code can't add it with our PAW files that hold 4f electrons in the core."], "caution": "The crystal's structure or ground state is in some doubt; see the notes after the results.", "structure": {"cell": {"a": 3.925, "c": 22.396}, "sites": [["Tl", "3a", 0, 0, 0], ["Tm", "3b", 0, 0, 0.5], ["S", "6c", 0, 0, 0.2323]], "relaxed_in": "r²SCAN+rVV10", "starting_structure": "a calculated one from the Materials Project"}, "values": {"mean_charges_e": {"Tl": 0.62, "Tm": 1.97, "S": -1.29}, "mean_basin_volumes_Å3": {"Tl": 28.8, "Tm": 14.3, "S": 28.2}}, "ground_state": {"method": "r²SCAN+rVV10", "program": "our DFT code", "energy_above_hull_meV_per_atom": 0, "magnetic_order_without_4f_moments": "none"}, "notes_on_the_results": {"notes": ["The remaining notes are on the crystal's structure and ground state.", "The ground state's band edges weren't searched for again with spin–orbit coupling, so its gap with that may be too wide."]}, "run_times": {"this_property": ["Our DFT code, r²SCAN+rVV10 single point with Bader charges (4 atoms, 400 k-points): 9 s on 4 vCPUs (AMD EPYC)."]}}